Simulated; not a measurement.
{"formula": "LiTl3Te2S6", "space_group": "C2/m", "property": "refractive index and optical absorption", "method": {"name": "r²SCAN by independent particles, moved to HSE06's gap, without excitons, local fields, phonons or spin–orbit coupling", "program": "dft", "known_error": "In our tests on 54 crystals with direct gaps over 1.2 eV, it missed the refractive index measured below the gap by 3% on average, while Abbe numbers were about a quarter too high, and absorption near the edge was often only half the measured."}, "notes": ["If p, d or f levels of Tl and Te form a band edge, spin–orbit coupling mixes them, which can shrink the spread between polarisations.", "The onsets share the error of HSE06's gap. In our tests on 56 compounds of Tl, Pb or Bi, HSE06 without spin–orbit coupling missed the measured gap by 0.5 eV on average, and was usually too wide.", "Coordinates of k are in the reciprocal axes of the conventional cell.", "The remaining notes are on the crystal's structure and ground state.", "The ground state's two gaps alone don't show whether spin–orbit coupling has inverted the bands.", "With spin–orbit coupling a gap in r²SCAN is usually too narrow, unless the bands are inverted, so it needn't be nearer the real one than the gap without."], "caution": "Some of these results are doubtful; see the notes after them.", "values": {"refractive_index_at_long_wavelengths": 4.02, "electronic_permittivity": 16.2, "refractive_index_at_589_nm": 5.09, "refractive_index_at_589_nm_by_polarisation": {"at 43° from a": 4.81, "along b": 5.13, "at 27° from c": 5.33}, "birefringence_at_long_wavelengths": 0.288, "birefringence_at_589_nm": 0.525, "abbe_number": null, "onset_of_direct_absorption_at_1_per_μm_eV": 0.97, "onset_above_band_gap_eV": 0.32, "onset_of_direct_absorption_at_10_per_μm_eV": 1.44, "direct_absorption_at_589_nm_per_μm": 36, "efficiency_of_an_ideal_solar_cell_0.5_μm_thick_by_direct_absorption_percent": 16.4}, "structure": {"cell": {"a": 6.817, "b": 11.761, "c": 7.676, "beta": 106.51}, "sites": [["Li", "2a", 0, 0, 0], ["Tl", "2d", 0, 0.5, 0.5], ["Tl", "4h", 0, 0.1605, 0.5], ["Te", "4g", 0, 0.3342, 0], ["S", "4i", 0.2743, 0, 0.8116], ["S", "8j", 0.2398, 0.1705, 0.206]], "relaxed_in": "r²SCAN", "starting_structure": "a calculated one from the Alexandria database"}, "ground_state": {"method": "r²SCAN", "program": "dft", "energy_above_hull_meV_per_atom": 55, "magnetic_order": "none"}, "notes_on_the_results": {"notes": ["Every transition is moved up by 0.19 eV, which makes the least direct gap 0.83 eV, as in HSE06. The band gap in HSE06 is 0.64 eV, and without phonons nothing is absorbed between the two.", "The transition across r²SCAN's least direct gap, at the zone-boundary point k = (0, 1, 0), is allowed: its Kane energy 2|p|²/m is 1.44 eV, as a mean over polarisations.", "Some polarisation reaches 1 per μm at 0.87 eV, and at 1.15 eV all of them do, a spread of 0.28 eV. The first polarisation lies at 28° from a and the last along b, 90° apart.", "Up to 8 eV, the mean ε₂, smoothed by 0.1 eV, has peaks of 23 at 2.7 eV and 4.7 at 6.8 eV.", "Light of 589 nm lies above the direct gap, so the index there is the real part of a complex one, which we haven't tested and which can change fast with the wavelength. The mean index doesn't rise from 656 nm to 486, where it is 4.85 and 4.32, so it has no Abbe number.", "Sunlight (AM1.5G) offers 61.1 mA/cm² above the band gap of 0.64 eV, of which a film 500 nm thick on a mirror, with no reflection at its front, absorbs 49.0 by direct transitions. With only the radiative loss of a perfect absorber with that gap, a film's efficiency would be 16.4%.", "Spin–orbit coupling, which is left out, narrows the least direct gap by 0.18 eV, and may move the onsets by as much.", "Spin–orbit coupling may invert these bands, which would make this spectrum's edge false.", "The remaining notes are on the crystal's structure and ground state.", "In r²SCAN, a gap as narrow as this crystal's is often half the real one, or less."]}, "run_times": {"this_property": ["HSE06 single point with band energies (12 atoms, 63 k-points, bands at 4 k-points): 17 s on 16 vCPUs (Intel Xeon).", "r²SCAN single point with independent-particle optics (12 atoms, 108 k-points, 110 bands, k·p interpolation between the k-points): 88 s on 4 vCPUs (Intel Xeon).", "r²SCAN single point with independent-particle optics (12 atoms, 108 k-points, 1 k-point for the optics, 19 empty bands): 26 s on 4 vCPUs (Intel Xeon).", "Together these used 12 vCPU-minutes."]}}